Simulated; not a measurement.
{"formula": "Ru2TiSn", "space_group": "Fm-3m", "property": "point defect", "of": {"defect": "Ru vacancy"}, "method": {"name": "HSE06 supercell at one k-point, with the atoms held where r²SCAN left them after a search in PBEsol, and corrected for its size", "program": "VASP 6.6.1, with our DFT code for the band gap and the permittivities, and pydefect 0.10.1 for the correction"}, "notes": ["Charges from +2 to −2 were calculated, in a supercell of 52 atoms whose images lie 9.9 Å apart. There, at one mean-value k-point, away from Γ, VASP relaxed eight defect structures with PBEsol, and then, with r²SCAN, the best at each charge that the defect held. A relaxation stops, often at its first step in the second functional, once it is predicted to gain under 4 meV more in the first or 8 meV in the second, and that gain is counted. One that runs out of steps may have up to 50 meV left. The size correction (after Kumagai and Oba) uses a static permittivity of 58, from our DFT code's perturbation theory with r²SCAN. That functional gives this crystal a direct gap of only 0.23 eV, so the permittivity is a rough one, from a coarse k-mesh that avoids the points of high symmetry.", "VASP then ran HSE06 on one of the defect's structures and on the perfect cell, with the atoms held. Those are the states that were stable in r²SCAN or might become so, and the hybrid hasn't tested any other charge. The valence-band top is the perfect cell's highest level, moved by r²SCAN's step from its k-point to the true top, and the gap of 0.7 eV is HSE06's by our DFT code. These values leave out spin–orbit coupling, which hardly changes the ground state's gap.", "The remaining notes are on the crystal's structure and ground state.", "In an intermetallic compound, boride, carbide or silicide of a transition metal, the gap in r²SCAN can be too wide as well as too narrow."], "caution": "Some of these results are doubtful; see the notes after them.", "values": {"host_band_gap_eV": 0.67, "stable_charges": null, "transition_levels": [{"charges": "0/-1", "above_valence_band_eV": null, "below_conduction_band_eV": null}, {"charges": "-1/-2", "above_valence_band_eV": null, "below_conduction_band_eV": null}]}, "structure": {"cell": {"a": 6.252}, "sites": [["Ru", "8c", 0.25, 0.25, 0.25], ["Ti", "4a", 0, 0, 0], ["Sn", "4b", 0.5, 0.5, 0.5]], "relaxed_in": "r²SCAN", "starting_structure": "a calculated one from the Materials Cloud three-dimensional crystals database, as copied in the data set Massive Atomic Diversity"}, "ground_state": {"method": "r²SCAN", "program": "our DFT code", "energy_above_hull_meV_per_atom": 0, "magnetic_order": "none"}, "notes_on_the_results": {"notes": ["As the Fermi level rises through the gap, the defect's charge seems to go from 0 to −1, then −2. (0/−1) isn't settled: at a charge of 0, a further hole may well be held like the one before it, but this method can't show by how much. (−1/−2) isn't settled: at a charge of −1, its hole might trap itself in so polar a crystal, and no distortion that would trap it was calculated. It isn't known whether the defect can turn positive.", "Counting from the valence-band top, the study from r²SCAN's energies, in the same gap, has (0/−1) not settled; (−1/−2) not settled. Not all of that study's levels are settled.", "At a charge of −2, its 4 nearest Ti (at first 2.71 Å away) move by under 0.05 Å on average, its 4 nearest Sn (at first 2.71 Å away) move about 0.15 Å inwards, and its 6 nearest Ru (at first 3.13 Å away) move about 0.05 Å outwards."], "on_the_method": {"known_error": "This sort of defect wasn't checked systematically, but donors' levels deeper than 0.1 eV were 0.3 eV from measured ones on average, and anion vacancies' 0.5 eV."}}, "run_times": {"this_property": ["Our DFT code, r²SCAN single point (4 atoms, 5×5×5 k-mesh): 4 s on 4 vCPUs (Intel Xeon Platinum 8259CL).", "Our DFT code, HSE06 single point (4 atoms, 6×6×6 k-mesh): 9 s on 16 vCPUs (AMD EPYC).", "Our DFT code, HSE06 single point with band energies (4 atoms, 6×6×6 k-mesh, bands at 2 k-points): 22 s on 16 vCPUs (AMD EPYC).", "Our DFT code, r²SCAN single point with band energies (4 atoms, 7×7×7 k-mesh, bands at 4 k-points): 4 s on 4 vCPUs (AMD EPYC).", "Our DFT code, r²SCAN DFPT permittivity and Born charges with their ground state (4 atoms, 5×5×5 k-mesh): 42 s on 4 vCPUs (AMD EPYC).", "Our DFT code, r²SCAN DFPT Γ-point phonons with their ground state (4 atoms, 5×5×5 k-mesh): 69 s on 4 vCPUs (AMD EPYC).", "pydefect, finite-size charge corrections, 8 runs: 2 to 4 s each on 4 vCPUs, summing to 23 s.", "Its runs, timed or not, include those on the perfect crystal, and the semilocal search for the defect's structures."]}}